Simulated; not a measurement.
{"formula": "YPt2Ga2", "space_group": "I4/mmm", "property": "Bader charges", "method": {"name": "r²SCAN, with Bader's analysis of the density", "program": "our DFT code", "known_error": "In our tests on over 100 crystals, our DFT code's and VASP's mean charges of an element differed by 0.01 e in the median, and by about 0.3 e at most, in perchlorates, where our DFT code's match a calculation with all the electrons."}, "notes": ["A Bader charge is not an oxidation state: in a salt it's usually smaller, and in an alloy it also counts how the atoms share the space.", "Our own script averages the atoms' charges, and gives any maximum of the density on a bond between two like atoms of a non-metal or metalloid to those atoms.", "Electrons between the atoms, as in an electride, count as an atom's unless the density has a maximum there.", "The values leave out spin–orbit coupling."], "caution": "The crystal's structure or ground state is in some doubt; see the notes after the results.", "structure": {"cell": {"a": 3.999, "c": 11.622}, "sites": [["Y", "2a", 0, 0, 0], ["Pt", "4e", 0, 0, 0.385], ["Ga", "4d", 0, 0.5, 0.25]], "relaxed_in": "r²SCAN", "starting_structure": "a calculated one from the Alexandria database"}, "values": {"mean_charges_e": {"Y": 1.88, "Pt": -1.51, "Ga": 0.57}, "mean_basin_volumes_Å3": {"Y": 15.4, "Pt": 25.1, "Ga": 13.6}}, "ground_state": {"method": "r²SCAN", "program": "our DFT code", "energy_above_hull_meV_per_atom": 55, "magnetic_order": "none"}, "notes_on_the_results": {"notes": ["The remaining notes are on the crystal's structure and ground state.", "Another structure of this formula, one from Alexandria in space group P4/nmm, lies 49 meV per atom below the crystal."]}, "run_times": {"this_property": ["Our DFT code, r²SCAN single point with Bader charges (5 atoms, 972 k-points): 7 s on 4 vCPUs (AMD EPYC)."]}}